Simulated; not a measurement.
{"formula": "LaAmS3", "space_group": "Pnma", "property": "relaxed structure and formation energy", "method": {"name": "r²SCAN", "program": "dft", "known_error": "On compounds of Pa to Cm in our tests, with or without rVV10, it missed over 50 measured formation enthalpies by 0.07 to 0.08 eV per atom and 147 volumes by 2.2% on average."}, "notes": ["DFT took every step of the relaxation. No distortion of lower symmetry was looked for, except any that an order of spins or orbitals brings, so the crystal may be unstable against one.", "The values with spin–orbit coupling rest on a further run, with no atom moved and the spins started along c. All the others leave it out. With Pa to Cm we haven't tested the coupling's effect on the formation energy against measurement, and it can differ much between functionals and between programs.", "The hull is built from a list of measured and predicted phases of these elements, in the same method. Most of those were relaxed by a learned potential and then loosely by DFT, which in a few left the potential's cell as it was.", "In our tests the cohesive energies of Th to Cm missed by up to 1 eV per atom.", "The density takes Am's mass number as 243.", "The states at the Fermi level are averaged over about 0.1 eV.", "A label such as S1 counts that element's sites, in the structure's order.", "Nearly all the compounds of Am from which the hull is built are copies of like elements' compounds, so a missing competing phase is likelier than usual.", "A partly filled 5f shell has several states in r²SCAN, and a calculation can end in one that is up to 0.1 eV per atom above the lowest, with another gap and another ranking of the magnetic orders. In our tests against measurement, r²SCAN bound trivalent americium too weakly, by about 0.8 eV for each Am atom, and tetravalent by 0.4. So it can make americium divalent where it really isn't.", "The moments on americium are the spins alone, without the orbital moment. In trivalent americium, the usual kind, the orbital moment cancels the spin, so americium may really have no moment.", "Americium has no stable isotope, so this crystal is radioactive.", "r²SCAN puts the filled 5f levels of americium too high and the empty ones too low, which can close a gap, and then makes its magnetic order unreliable.", "r²SCAN can give a metal moments that are too large, or that the real one lacks, and can choose the wrong order."], "caution": "Some of these results are doubtful; see the notes after them.", "structure": {"cell": {"a": 7.512, "b": 4.108, "c": 15.592}, "sites": [["La", "4c", 0.1381, 0.25, 0.2019], ["Am", "4c", 0.2727, 0.25, 0.958], ["S", "4c", 0.0107, 0.25, 0.3927], ["S", "4c", 0.1537, 0.25, 0.7836], ["S", "4c", 0.3721, 0.25, 0.5625]], "relaxed_in": "r²SCAN", "before_relaxation": {"source": "a guess, made by putting other elements into another crystal's structure, with its cell estimated from like compounds, by learned potentials and a fit to DFT's volumes", "space_group": "Pnma", "cell": {"a": 7.538, "b": 4.085, "c": 15.688}, "sites": [["La", "4c", 0.1442, 0.25, 0.2023], ["Am", "4c", 0.2668, 0.25, 0.956], ["S", "4c", 0.0121, 0.25, 0.3939], ["S", "4c", 0.1486, 0.25, 0.7825], ["S", "4c", 0.3737, 0.25, 0.5639]]}}, "values": {"formation_energy_eV_per_atom": -2.257, "energy_above_hull_meV_per_atom": 15, "cohesive_energy_eV_per_atom": 5.27, "band_gap_eV": 0.0, "states_at_fermi_level_per_eV_per_atom": 0.44, "unenhanced_sommerfeld_coefficient_mJ_per_K2_per_mol_of_atoms": 1.05, "density_g_per_cm3": 6.6, "volume_Å3_per_atom": 24.06, "magnetic_order": "ferromagnetic", "kind_of_order_is_decided_in_this_method": false, "net_moment_μB_per_formula_unit": 6.0, "formation_energy_with_spin_orbit_eV_per_atom": -2.284, "band_gap_with_spin_orbit_eV": 0.0, "states_at_fermi_level_with_spin_orbit_per_eV_per_atom": 0.51, "dimensions_of_bonding": 3, "is_polar": false, "nearest_neighbours_Å": {"Am–S": 2.81, "La–S": 2.88}, "neighbours": {"La": "8 S at 2.88 to 3.16 Å", "Am": "7 S at 2.81 to 3.03 Å", "S1": "3 Am (2 at 2.81 and 1 at 2.94 Å) and 2 La at 3.13 and 3.16 Å", "S2": "1 Am at 2.86 Å and 4 La (2 at 2.88 and 2 at 3.01 Å)", "S3": "3 Am (2 at 2.84 and 1 at 3.03 Å) and 2 La at 2.99 Å"}, "shortest_distances_of_other_pairs_Å": {"La–Am": 3.93}, "lowest_mixture_of_other_formulas": [{"formula": "Am3S4", "space_group": "I-43d", "share_of_atoms": 0.467, "formation_energy_eV_per_atom": -2.149, "structure_is_by_analogy": true}, {"formula": "La2S3", "space_group": "Pnma", "share_of_atoms": 0.292, "formation_energy_eV_per_atom": -2.517, "structure_is_from": "the Materials Project"}, {"formula": "La10S19", "space_group": "P4_2/n", "share_of_atoms": 0.242, "formation_energy_eV_per_atom": -2.214, "structure_is_from": "the Materials Project"}], "energy_above_that_mixture_meV_per_atom": 15}, "notes_on_the_results": {"notes": ["Through its 8 S, La shares faces with 4 La and 1 Am, edges with 4 Am, and corners with 4 La and 5 Am. Through its 7 S, Am shares a face with 1 La, edges with 4 La and 6 Am, and corners with 5 La.", "The formation energy is relative to double hcp La, distorted double hcp Am (antiferromagnetic in r²SCAN, unlike the real metal) and orthorhombic S₈.", "Another structure of this formula, one built by analogy with a form of LaYS₃, in space group P2_1/m, lies 11 meV per atom above the crystal.", "The relaxed crystal is itself among the listed phases, one built by analogy with a form of LaSmS₃.", "The magnetic order is undecided, since the lowest states are too close to rank with confidence."]}, "run_times": {"relaxation_and_ground_state": ["r²SCAN single point (20 atoms, 24 k-points, spin-polarised): 1.9 min on 4 vCPUs (Intel Xeon).", "r²SCAN single point, 16 runs (spin-polarised): from 24 s (20 atoms, 96 k-points, light settings) to 19 min (80 atoms, 36 k-points, light settings) on 16 vCPUs, summing to 35 min.", "r²SCAN relaxation (20 atoms, 80 k-points, spin-polarised, 7 steps): 7.8 min on 16 vCPUs (Intel Xeon).", "r²SCAN single point with band energies, 2 runs (20 atoms, 180 k-points, spin-polarised): 1.9 min (bands at 4 k-points) and 3.2 min (bands at 112 k-points) on 16 vCPUs (Intel Xeon).", "r²SCAN single point with density of states (20 atoms, 40 k-points, 320-point k-mesh for the density of states, spin-polarised): 36 s on 16 vCPUs (AMD EPYC).", "r²SCAN+SOC single point with density of states (20 atoms, 40 k-points, 320-point k-mesh for the density of states): 6.5 min on 16 vCPUs (AMD EPYC).", "Together these used 15 vCPU-hours."]}}